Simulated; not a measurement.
{"formula": "NiIr3B3", "space_group": "R-3", "property": "optical response and colour of a metal", "method": {"name": "r²SCAN", "program": "dft", "known_error": "In our tests on 21 metals, its reflectance near 633 nm missed the measured one by 4 percentage points in the median, but by 19 to 28 in copper, TiN and AuAl₂, and in an earlier test by 38 in VN."}, "notes": ["The spectrum is that of independent particles, without local fields or spin–orbit coupling. The free electrons' damping isn't calculated, but taken as 0.1 eV. The transitions between bands are smeared by 0.1 eV, and their lifetimes, which would smooth peaks and dips, are left out.", "A reflectance is a flat surface's at normal incidence, and the colour is that of its mirror reflection in daylight. They and ε are means over polarisations. The film is free-standing and has that mean ε, and the sunlight is AM1.5G. The sphere is far smaller than the wavelength, and a value for a range is a mean over photon energy.", "The lowest plasmon is taken as the first energy at which ε₁ rises through zero with an ε₂ under 2, or under 5 if that zero is sharp."], "structure": {"cell": {"a": 6.245, "c": 13.623}, "sites": [["Ni", "6c", 0, 0, 0.1702], ["Ir", "18f", 0.009, 0.3059, 0.6004], ["B", "18f", 0.008, 0.3716, 0.4299]], "relaxed_in": "r²SCAN", "starting_structure": "a calculated one from the Alexandria database"}, "values": {"unscreened_plasma_energy_of_free_electrons_eV": 2.33, "least_unscreened_plasma_energy_over_polarisations_eV": 2.22, "polarisation_of_plasmon_and_onset": "none, as they are those of the mean ε", "lowest_plasmon_eV": null, "interband_onset_eV": null, "reflectance_percent": {"450 nm": 45, "550 nm": 51, "633 nm": 54, "650 nm": 55}, "permittivity_at_633_nm": {"ε1": -0.08, "ε2": 20}, "interband_ε2": {"0.5 eV": 80, "0.75 eV": 70, "1 eV": 53, "1.25 eV": 34, "1.5 eV": 26, "2 eV": 20, "3 eV": 15, "5 eV": 12}, "plasmonic_quality_−ε1/ε2_at_633_nm": 0.0, "colour_CIELAB": {"L*": 77, "a*": 1, "b*": 6, "C*": 6}, "sunlight_absorbed_by_an_opaque_piece_percent": 42, "daylight_through_a_10_nm_film_percent": 25, "width_of_hyperbolic_range_eV": 0.0, "absorption_of_a_small_sphere_in_water_um2_per_um3": {"400 to 700 nm": 14, "700 to 1350 nm": 4.7}, "mean_interband_ε2_from_800_to_2500_nm": 51}, "ground_state": {"method": "r²SCAN", "program": "dft", "energy_above_hull_meV_per_atom": 50, "magnetic_order": "none"}, "notes_on_the_results": {"notes": ["The free electrons' plasma energy is 2.33 eV (2.4 across c and 2.2 along c). The mean ε₁ first rises through zero at 0.18 eV, but with an ε₂ of 229 that is too damped to count as a plasmon. The mean ε has no plasmon up to 24 eV.", "The mean ε₂ of the transitions between bands is already over 1 at 0.3 eV, the lowest energy that is looked at, so no onset is given.", "At 633 nm, by axis, ε is −1.2 + 23i across c and 2.2 + 16i along c. Depending on the polarisation, it reflects 57% across c and 48% along c, a contrast of 9 points.", "The absorption of a small sphere of it in water has no strong, clear peak between 0.5 and 5 eV, but rises to 38 μm² per μm³ by 5 eV. The sphere's plasmon needs ε₁ near −3.5 and a small ε₂.", "From 5.08 eV to 6.01 eV, ε₁ is negative for one polarisation and positive for another, and that is the widest of several such stretches. But to count as hyperbolic it has to be larger in size than ε₂ in both, and no such range is 0.05 eV wide. Within that stretch it comes nearest at 5.40 eV, where ε is −0.90 + 10i across c and 2.7 + 13i along c."]}, "run_times": {"this_property": ["r²SCAN single point with independent-particle optics (14 atoms, 500 k-points, 170 bands, k·p interpolation between the k-points): 45 s on 16 vCPUs (AMD EPYC)."]}}